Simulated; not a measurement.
{"formula": "Cs2SeS2", "space_group": "Cmc2_1", "property": "relaxed structure and formation energy", "method": {"name": "r²SCAN+rVV10", "program": "dft"}, "notes": ["A learned potential took the relaxation's first steps, and DFT finished it. No distortion of lower symmetry was looked for, except any that an order of spins or orbitals brings, so the crystal may be unstable against one.", "The hull is built from a list of measured and predicted phases of these elements, in the same method. Most of those were relaxed by a learned potential and then loosely by DFT, which in a few left the potential's cell as it was.", "A label such as Cs1 counts that element's sites, in the structure's order.", "The formation energy is relative to bcc Cs, trigonal Se and orthorhombic S₈.", "The gap in r²SCAN+rVV10 is typically 20 to 30% too narrow, by our tests."], "values": {"formation_energy_eV_per_atom": -1.024, "energy_above_hull_meV_per_atom": 0, "cohesive_energy_eV_per_atom": 3.11, "band_gap_eV": 1.41, "gap_is_direct": false, "least_direct_gap_eV": 1.43, "density_g_per_cm3": 3.99, "volume_Å3_per_atom": 34.02, "magnetic_order": "none", "dimensions_of_bonding": 3, "is_polar": true, "nearest_neighbours_Å": {"Se–S": 2.23, "Cs–S": 3.46, "Cs–Se": 3.49}, "neighbours": {"Cs1": "2 Se at 3.54 and 4.19 Å, 6 S (2 at 3.56, 2 at 3.59 and 2 at 3.66 Å) and 1 Cs at 4.05 Å [2 more Se at 4.38 Å]", "Cs2": "6 S (2 at 3.46, 2 at 3.57 and 2 at 3.58 Å) and 2 Se at 3.49 and 3.93 Å [3 more Se at 4.36 to 4.48 Å]", "Se": "2 S at 2.23 Å (104° apart) and 4 Cs at 3.49 to 4.19 Å", "S": "1 Se at 2.23 Å and 6 Cs at 3.46 to 3.66 Å"}, "lowest_mixture_of_other_formulas": [{"formula": "Cs2S3", "space_group": "Cmc2_1", "share_of_atoms": 0.667, "formation_energy_eV_per_atom": -1.021, "structure_is_from": "the Materials Project"}, {"formula": "Cs2Se3", "space_group": "Cmc2_1", "share_of_atoms": 0.333, "formation_energy_eV_per_atom": -1.013, "structure_is_from": "the Materials Project"}], "energy_above_that_mixture_meV_per_atom": -5}, "structure": {"cell": {"a": 7.65, "b": 11.099, "c": 8.014}, "sites": [["Cs", "4a", 0, 0.0693, 0], ["Cs", "4a", 0, 0.4001, 0.2119], ["Se", "4a", 0, 0.2863, 0.6759], ["S", "8b", 0.2296, 0.3333, 0.8354]], "relaxed_in": "r²SCAN+rVV10", "before_relaxation": {"source": "a calculated one, made by putting other elements into a structure from the Materials Project or the Crystallography Open Database and relaxing it with the learned potential PET-OMat", "space_group": "Cmc2_1", "cell": {"a": 7.907, "b": 11.312, "c": 8.334}, "sites": [["Cs", "4a", 0, 0.0746, 0], ["Cs", "4a", 0, 0.3964, 0.2174], ["Se", "4a", 0, 0.2919, 0.6851], ["S", "8b", 0.2271, 0.3386, 0.8351]]}}, "notes_on_the_results": {"notes": ["Another structure of this formula, one from Alexandria in space group Pnma, lies 66 meV per atom above the crystal.", "No moments survive from a start with parallel spins.", "The band gap is indirect, from a point near k = (0.25, 1, 0) to the zone-boundary point k = (0, 1, 0). At their nearest, the two edges' k-points lie 0.21 Å⁻¹ apart. The least direct gap lies at the zone-boundary point k = (0, 1, 0). Here k is in the reciprocal axes of the conventional cell."], "on_the_method": {"known_error": "On compounds with a large volume per atom in our tests, it missed measured formation enthalpies by 0.06 eV per atom and volumes by 1.7% on average. Its competing phases and elements may have used any of our builds. Put on one zero, their energies agreed within 0.13 meV per atom in nine of ten, but about one magnetic run in fifty ended in another state."}}, "run_times": {"relaxation_and_ground_state": ["The learned potential PET-MAD, first guess at the structure, which DFT may not use (10 atoms): 9 s on 4 vCPUs (Intel Xeon).", "r²SCAN+rVV10 single point, 2 runs (10 atoms): 24 s (128 k-points) and 26 s (36 k-points, spin-polarised) on 4 vCPUs (Intel Xeon).", "r²SCAN+rVV10 relaxation (10 atoms, 36 k-points, 7 steps): 29 s on 4 vCPUs (Intel Xeon).", "r²SCAN+rVV10 single point with band energies (10 atoms, 36 k-points, bands at 60 k-points): 11 s on 16 vCPUs (Intel Xeon).", "r²SCAN+rVV10 single point with band energies (10 atoms, 36 k-points, bands at 13 k-points): 12 s on 4 vCPUs (Intel Xeon).", "Together these used 9.6 vCPU-minutes."]}}